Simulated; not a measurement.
{"formula": "KCa2CeBr8", "space_group": "P2/m", "property": "relaxed structure and formation energy", "method": {"name": "r²SCAN+U (U = 1 eV on Ce)", "program": "dft", "known_error": "On oxides and halides of Ce and uranium in our tests, it missed measured formation enthalpies by 0.04 eV per atom on average."}, "notes": ["A learned potential took the relaxation's first steps, and DFT finished it. No distortion of lower symmetry was looked for, except any that an order of spins or orbitals brings, so the crystal may be unstable against one.", "The hull is built from a list of measured and predicted phases of these elements, in the same method. Most of those were relaxed by a learned potential and then loosely by DFT, which in a few left the potential's cell as it was.", "The energies of the metals with a U, and of O₂, F₂ and Cl₂, each have a shift that is fitted to measured formation enthalpies.", "A label such as Br1 counts that element's sites, in the structure's order.", "The formation energy is relative to bcc K, fcc Ca, Ce's fitted energy and solid Br₂.", "Our list of phases has no other structure of this formula, so none was compared.", "The electrons with a U may settle in several states, and this is the lowest that a search found in this cell. The moment on Ce is the spin alone, without the orbital moment, which opposes the spin and is usually larger.", "In our tests on UO₂, CeO₂ and CeF₃, the gap in r²SCAN+U was about 1 to 3 eV too narrow (against the measured gaps in Chen and Kaltsoyannis, J. Phys. Chem. C 126, 11426, 2022; Lukens et al., Chemical Science, 2023; and Itoh et al., Journal of Luminescence, 2009).", "r²SCAN+U can choose the wrong magnetic order, or give one to a crystal that really has none."], "caution": "Some of these results are doubtful; see the notes after them.", "values": {"formation_energy_eV_per_atom": -2.204, "energy_above_hull_meV_per_atom": 47, "band_gap_eV": 2.12, "gap_is_direct": true, "least_direct_gap_eV": 2.12, "density_g_per_cm3": 3.47, "volume_Å3_per_atom": 35.85, "magnetic_order": "ferromagnetic", "kind_of_order_is_decided_in_this_method": false, "net_moment_μB_per_formula_unit": 1.0, "dimensions_of_bonding": 3, "is_polar": false, "nearest_neighbours_Å": {"Ca–Br": 2.86, "Ce–Br": 2.9, "K–Br": 3.15}, "neighbours": {"K": "6 Br (2 at 3.15 and 4 at 3.20 Å) [KBr₆ octahedron, angles 80 to 100°]", "Ca": "6 Br (2 at 2.86, 2 at 2.91 and 2 at 3.03 Å) [CaBr₆ octahedron, angles 80 to 100°]", "Ce": "6 Br (4 at 2.90 and 2 at 3.00 Å) [CeBr₆ octahedron]", "Br1": "2 Ca at 2.86 Å (100° apart) and 1 K at 3.15 Å", "Br2": "1 Ce at 3.00 Å and 2 Ca at 3.03 Å", "Br3": "1 Ce at 2.90 Å, 1 Ca at 2.91 Å and 1 K at 3.20 Å"}, "lowest_mixture_of_other_formulas": [{"formula": "CaBr2", "space_group": "R-3m", "share_of_atoms": 0.5, "formation_energy_eV_per_atom": -2.313, "structure_is_from": "Alexandria"}, {"formula": "K2CeBr5", "space_group": "Pnma", "share_of_atoms": 0.333, "formation_energy_eV_per_atom": -2.16, "structure_is_from": "the Materials Project"}, {"formula": "CeBr3", "space_group": "P6_3/m", "share_of_atoms": 0.167, "formation_energy_eV_per_atom": -2.246, "structure_is_from": "the Materials Project"}], "energy_above_that_mixture_meV_per_atom": 47}, "structure": {"cell": {"a": 6.751, "b": 8.978, "c": 7.097, "beta": 90.2}, "sites": [["K", "1a", 0, 0, 0], ["Ca", "2l", 0.5, 0.2434, 0.5], ["Ce", "1b", 0, 0.5, 0], ["Br", "2m", 0.2708, 0, 0.6392], ["Br", "2n", 0.264, 0.5, 0.6607], ["Br", "4o", 0.2509, 0.273, 0.1663]], "relaxed_in": "r²SCAN+U (U = 1 eV on Ce)", "before_relaxation": {"source": "a calculated one from the Alexandria database", "space_group": "P2/m", "cell": {"a": 6.836, "b": 9.067, "c": 7.15, "beta": 90.25}, "sites": [["K", "1a", 0, 0, 0], ["Ca", "2l", 0.5, 0.2438, 0.5], ["Ce", "1b", 0, 0.5, 0], ["Br", "2m", 0.2762, 0, 0.6406], ["Br", "2n", 0.2681, 0.5, 0.6661], ["Br", "4o", 0.2453, 0.2753, 0.1699]]}}, "notes_on_the_results": {"notes": ["The lowest orders that were compared lie within 1 meV per magnetic atom of each other, so in this method the crystal would order only below about 10 K, if at all, unless other pairs of spins couple more strongly.", "Through its 6 Br, Ca shares edges with 2 Ca, and corners with 4 Ce. Through its 6 Br, Ce shares corners with 8 Ca. That count leaves out K.", "The CaBr₂ in the mixture lies 8 meV per atom below a measured form, which is in space group Pnnm (COD 4031227).", "The magnetic order is undecided, since the lowest states are too close to rank with confidence.", "Occupations of the f shells' natural orbitals, out of 1 for each spin, with U = 1 eV on Ce: Ce, majority 1.00, 0.04, 0.03 × 2, 0.01 × 3 and minority 0.02 × 3, 0.01 × 3, 0.00.", "The band gap is direct, at the zone-boundary point k = (0, 0.5, 0.5). Both edges of the gap belong to the majority spin. The valence bands are as high at the zone-boundary point k = (0, 0.5, 0), to within 0.01 eV. Here k is in the reciprocal axes of the conventional cell."]}, "run_times": {"relaxation_and_ground_state": ["The learned potential PET-MAD, first guess at the structure, which DFT may not use (12 atoms): 8 s on 4 vCPUs (AMD EPYC).", "r²SCAN+U single point, 8 runs (12 atoms): from 29 s (16 k-points, spin-polarised, light settings) to 1.9 min (24 k-points, spin-polarised) on 4 vCPUs (Intel Xeon), summing to 6.9 min.", "r²SCAN+U single point, 7 runs (24 atoms, 12 k-points, spin-polarised, light settings): 10 to 25 s each on 16 vCPUs, summing to 2.2 min.", "r²SCAN+U search for the lowest filling of the orbitals, 2 runs (12 atoms, 8 k-points, spin-polarised, light settings): 23 to 94 s each on 4 vCPUs (Intel Xeon).", "r²SCAN+U relaxation, 4 runs (spin-polarised): from 1.7 min (12 atoms, 96 k-points, 2 steps) to 5.5 min (24 atoms, 54 k-points, 2 steps) on 16 vCPUs (Intel Xeon), summing to 11 min.", "r²SCAN+U single point with band energies, 2 runs (12 atoms, 108 k-points, spin-polarised): 95 s (bands at 72 k-points) and 1.8 min (bands at 43 k-points) on 16 vCPUs (Intel Xeon).", "Together these used 5.0 vCPU-hours."]}}